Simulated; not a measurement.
{"formula": "PdTe2", "space_group": "P-3m1", "property": "relaxed structure and ground state", "method": {"name": "LAK", "program": "VASP 6.6.1", "in_general": "The crystal is relaxed with density functional theory in VASP, a plane-wave PAW code, using LAK, a meta-GGA functional, with spin. DFT starts from a learned potential's guess (PET-MAD or PET-OMat) where that lies near the starting structure, and from the starting structure too where the guess goes far. A few collinear magnetic orders are tried wherever a moment survives, and the relaxation keeps the starting symmetry unless such an order lowers it. All this is at 0 K, for perfectly ordered crystals, without zero-point energy, spin–orbit coupling, a Hubbard U or long-range dispersion forces. VASP gives the energies, forces and stresses, and our own optimiser moves the atoms and the cell, with the stress corrected for the finite cutoff."}, "values": {"volume_Å3_per_atom": 27.55, "density_g_per_cm3": 7.27, "formation_energy_eV_per_atom": -0.231, "band_gap_eV": 0.0, "magnetic_order": "none"}, "structure": {"cell": {"a": 4.168, "c": 5.493}, "sites": [["Pd", "1a", 0, 0, 0], ["Te", "2d", "1/3", "2/3", 0.2486]], "relaxed_in": "LAK", "starting_structure": "a measured one from the Crystallography Open Database", "before_relaxation": {"space_group": "P-3m1", "cell": {"a": 4.024, "c": 5.113}, "sites": [["Pd", "1a", 0, 0, 0], ["Te", "2d", "1/3", "2/3", 0.2663]]}}, "measured": ["Measured at 113 K: a = 4.024 Å and c = 5.113 Å (Pell et al., Acta Crystallographica C, 1996; COD 2004955). The relaxed volume is 15.3% larger. In the measured cell, the relaxed fractional coordinates put every atom within 0.10 Å of its measured place. One Te atom's 3 nearest Te in the measured crystal lie at a mean of 3.33 Å, and in the relaxed one the same atoms lie at a mean of 3.66 Å. Either the calculation or the measurement may be at fault, since published coordinates are often much less sure than the cell."], "notes_on_the_results": {"notes": ["Relaxed PdTe₂: space group P-3m1, 3 atoms in the primitive cell, 27.55 Å³ per atom, 7.27 g/cm³", "Neighbours: Pd has 6 Te at 2.77 Å [PdTe₆ octahedron, angles 82 to 98°]. Te has 3 Pd at 2.77 Å.", "The strongest bonds, judged by their lengths, form layers, and the shortest contact between those is Te–Te at 3.66 Å.", "Formation energy: −0.231 eV per atom, from fcc Pd (space group Fm-3m, ferromagnetic in LAK, unlike the real metal) and trigonal Te (space group P3_121).", "Magnetism: no moments. No lower state came from starting with parallel spins. The first, coarse run had moments, which died in the relaxation.", "Band gap (LAK): none, so it is a metal. The density of states at the Fermi level, averaged over about 0.1 eV, is 0.46 per eV per atom."]}, "run_times": {"this_calculation": ["VASP, LAK single point, 3 runs (3 atoms, light settings): from 56 s (288 k-points) to 96 s (288 k-points, spin-polarised) on 4 vCPUs (AMD EPYC), summing to 3.6 min.", "The learned potential PET-OMat, finite-difference Hessian to precondition DFT's relaxation, 3 runs (3 atoms): 8 to 9 s each on 4 vCPUs (AMD EPYC), summing to 25 s.", "VASP, LAK relaxation, 2 runs (3 atoms, 288 k-points, spin-polarised, 6 steps): 10 to 11 min each on 4 vCPUs (AMD EPYC).", "VASP, LAK relaxation (3 atoms, 1,690 k-points, 3 steps): 4.1 min on 16 vCPUs (AMD EPYC).", "VASP, LAK single point with band energies (3 atoms, 700 k-points, bands at 208 k-points): 6.5 min on 4 vCPUs (AMD EPYC).", "Together these used 3.2 vCPU-hours."]}}